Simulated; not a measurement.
{"formula": "Ca5Sn2As6", "space_group": "Pbam", "property": "spin–orbit splittings at the band edges", "method": {"name": "r²SCAN with spin–orbit coupling", "program": "dft", "known_error": "In our tests on 11 semiconductors with no atom heavier than tellurium, r²SCAN's split-off energies were typically 5% under the measured ones (in Carrier and Wei, arXiv:cond-mat/0403409), while its gaps are usually too narrow, and its spin splittings have had only one test against measurement (Sakano et al., arXiv:1205.3005)."}, "notes": ["The bands, and so the gap, were made self-consistent with spin–orbit coupling, with no atom moved.", "The crystal has an inversion, which with time reversal keeps every level twofold, so no band's spins are split.", "Coordinates of k are in the reciprocal axes of the conventional cell."], "caution": "The crystal's structure or ground state is in some doubt; see the notes after the results.", "structure": {"cell": {"a": 11.806, "b": 13.577, "c": 4.124}, "sites": [["Ca", "2a", 0, 0, 0], ["Ca", "4g", 0.1234, 0.2396, 0], ["Ca", "4g", 0.128, 0.5656, 0], ["Sn", "4h", 0.2141, 0.8927, 0.5], ["As", "4g", 0.1259, 0.7982, 0], ["As", "4h", 0.0674, 0.3877, 0.5], ["As", "4h", 0.1693, 0.0808, 0.5]], "relaxed_in": "r²SCAN+rVV10", "starting_structure": "a calculated one from the Materials Project"}, "values": {"r²SCAN_gap_without_the_coupling_eV": 0.56, "r²SCAN_gap_with_the_coupling_eV": 0.55, "valence_top_at": "near k = (0, 0, 0.13)", "conduction_bottom_at": "Γ", "valence_spin_splitting_meV": 0, "valence_spin_splitting_coefficient_α_eV_Å": 0, "conduction_spin_splitting_meV": 0, "conduction_spin_splitting_coefficient_α_eV_Å": 0}, "ground_state": {"method": "r²SCAN+rVV10", "program": "dft", "energy_above_hull_meV_per_atom": 0, "magnetic_order": "none"}, "notes_on_the_results": {"notes": ["Without the coupling, neither edge is a threefold level that lies clear of the other bands, so no split-off energy is given.", "The remaining notes are on the crystal's structure and ground state.", "At its size, the gap in r²SCAN+rVV10 is typically 20 to 40% too narrow, by our tests, and can be under half the real one."]}, "run_times": {"this_property": ["r²SCAN single point (26 atoms, 20 k-points): 49 s on 4 vCPUs (AMD EPYC).", "r²SCAN single point (26 atoms, 72 k-points): 22 s on 16 vCPUs (AMD EPYC).", "r²SCAN single point with band energies, 2 runs (26 atoms, 40 k-points): 20 s (bands at 21 k-points) and 45 s (bands at 75 k-points) on 16 vCPUs (AMD EPYC).", "r²SCAN+SOC single point with band energies (26 atoms, 24 k-points, with a search for the band edges over many further k-points): 78 s on 16 vCPUs (AMD EPYC).", "Together these used 47 vCPU-minutes."]}}